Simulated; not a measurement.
{"formula": "BaLa4Si3O13", "space_group": "P6_3", "property": "relaxed structure and formation energy", "method": {"name": "r²SCAN", "program": "dft", "known_error": "On oxides and halides in our tests, it missed measured formation enthalpies by 0.07 eV per atom and volumes by 1% on average. Its competing phases and elements may have used any of our builds. Put on one zero, their energies agreed within 0.13 meV per atom in nine of ten, but about one magnetic run in fifty ended in another state."}, "notes": ["A learned potential took the relaxation's first steps, and DFT finished it. No distortion of lower symmetry was looked for, except any that an order of spins or orbitals brings, so the crystal may be unstable against one.", "The hull is built from a list of measured and predicted phases of these elements, in the same method. Most of those were relaxed by a learned potential and then loosely by DFT, which in a few left the potential's cell as it was.", "A label such as La1 counts that element's sites, in the structure's order.", "The formation energy is relative to bcc Ba, double hcp La, diamond Si and O₂ molecules.", "Our list of phases has no other structure of this formula, so none was compared.", "The gap in r²SCAN is typically 20 to 30% too narrow, by our tests."], "values": {"formation_energy_eV_per_atom": -3.543, "energy_above_hull_meV_per_atom": 0, "cohesive_energy_eV_per_atom": 6.81, "band_gap_eV": 5.17, "gap_is_direct": true, "least_direct_gap_eV": 5.17, "density_g_per_cm3": 5.38, "volume_Å3_per_atom": 14.47, "magnetic_order": "none", "dimensions_of_bonding": 3, "is_polar": true, "nearest_neighbours_Å": {"Si–O": 1.62, "La–O": 2.31, "Ba–O": 2.67}, "neighbours": {"Ba": "9 O (3 at 2.67, 3 at 2.74 and 3 at 2.87 Å)", "La1": "9 O (3 at 2.45, 3 at 2.52 and 3 at 3.04 Å)", "La2": "7 O at 2.31 to 2.67 Å [distorted LaO₇ pentagonal bipyramid; 1 more O at 3.31 Å]", "Si": "4 O (1 at 1.62, 1 at 1.63 and 2 at 1.64 Å) [SiO₄ tetrahedron, angles 105 to 113°]", "O1": "3 La at 2.31 Å", "O2": "1 Si at 1.64 Å and 3 La (1 at 2.52, 1 at 2.58 and 1 at 3.04 Å)", "O3, O4 and O5": "1 Si at 1.62 to 1.64 Å, 2 La at 2.45 to 2.67 Å and 1 Ba at 2.67 to 2.87 Å"}, "shortest_distances_of_other_pairs_Å": {"La–Si": 3.21, "Ba–Si": 3.38, "Ba–La": 3.66}, "lowest_mixture_of_other_formulas": [{"formula": "La2SiO5", "space_group": "P2_1/c", "share_of_atoms": 0.667, "formation_energy_eV_per_atom": -3.604, "structure_is_from": "the Materials Project"}, {"formula": "Ba2La2Si4O13", "space_group": "P-1", "share_of_atoms": 0.25, "formation_energy_eV_per_atom": -3.383, "structure_is_by_analogy": true}, {"formula": "Ba2SiO4", "space_group": "Pnma", "share_of_atoms": 0.083, "formation_energy_eV_per_atom": -3.263, "structure_is_from": "the Materials Project"}], "energy_above_that_mixture_meV_per_atom": -23}, "structure": {"cell": {"a": 9.77, "c": 7.351}, "sites": [["Ba", "2b", "1/3", "2/3", 0.0004], ["La", "2b", "1/3", "2/3", 0.4985], ["La", "6c", 0.0113, 0.2422, 0.753], ["Si", "6c", 0.0267, 0.3941, 0.2489], ["O", "2a", 0, 0, 0.2411], ["O", "6c", 0.0771, 0.3275, 0.4265], ["O", "6c", 0.0962, 0.3453, 0.0733], ["O", "6c", 0.1129, 0.5858, 0.2716], ["O", "6c", 0.1639, 0.6884, 0.7281]], "relaxed_in": "r²SCAN", "before_relaxation": {"source": "a guess, made by putting other elements into another crystal's structure, and relaxing or resizing it with learned potentials", "space_group": "P6_3", "cell": {"a": 9.762, "c": 7.351}, "sites": [["Ba", "2b", "1/3", "2/3", 0], ["La", "2b", "1/3", "2/3", 0.4984], ["La", "6c", 0.0125, 0.2434, 0.7527], ["Si", "6c", 0.0275, 0.3946, 0.2485], ["O", "2a", 0, 0, 0.2491], ["O", "6c", 0.0789, 0.3301, 0.4266], ["O", "6c", 0.0961, 0.3444, 0.0734], ["O", "6c", 0.1133, 0.5864, 0.2703], ["O", "6c", 0.163, 0.6877, 0.7284]]}}, "notes_on_the_results": {"notes": ["Through its 9 O, Ba shares faces with 2 La, edges with 6 La and 3 Si, and corners with 3 Si. Through its 9 O, La1 shares faces with 2 Ba, edges with 6 La and 3 Si, and corners with 3 Si. Through its 7 O, La2 shares edges with 2 Ba, 2 La and 1 Si, and corners with 6 La and 4 Si. Through its 4 O, Si shares edges with 1 Ba and 2 La, and corners with 1 Ba and 5 La.", "The relaxed crystal is itself among the listed phases, one built by analogy with a form of CaLa₄Si₃O₁₃.", "No moments survive from a start with parallel spins.", "The band gap is direct, at Γ."]}, "run_times": {"relaxation_and_ground_state": ["The learned potential PET-MAD, first guess at the structure, which DFT may not use (42 atoms): 10 s on 4 vCPUs (Intel Xeon).", "r²SCAN single point, 2 runs (42 atoms): 15 s (3×3×3 k-mesh, spin-polarised) and 15 s (80 k-points) on 16 vCPUs (AMD EPYC).", "r²SCAN relaxation (42 atoms, 3×3×3 k-mesh, 6 steps): 19 s on 16 vCPUs (AMD EPYC).", "r²SCAN single point with band energies, 2 runs (42 atoms, 3×3×3 k-mesh): 20 s (bands at 19 k-points) and 35 s (bands at 48 k-points) on 16 vCPUs (AMD EPYC).", "Together these used 28 vCPU-minutes."]}}